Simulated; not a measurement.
{"formula": "Na6VH8", "space_group": "Fm-3m", "property": "band gap", "method": {"name": "HSE06, without phonons or spin–orbit coupling", "program": "dft", "known_error": "In our tests on 44 magnetic insulators of 3d metals, HSE06 missed the measured gap, mostly an edge of absorption, by 0.7 eV on average, and was usually too wide."}, "notes": ["Whether the gap is direct is judged in the zone of the magnetic cell, which is twice as large as the crystal's primitive cell and folds its bands.", "HSE06 can open a false gap in a magnetic chalcogenide, pnictide or intermetallic compound of V, Cr, Fe, Co or Ni that is really a metal, or make a real gap far too wide: in one of our tests three times the measured one.", "Excitations within a partly filled d shell can absorb light far below this gap.", "The remaining notes are on the crystal's structure and ground state.", "r²SCAN can choose the wrong magnetic order, or give one to a crystal that really has none."], "values": {"band_gap_eV": 3.29, "gap_type": "direct", "least_direct_gap_eV": 3.29}, "structure": {"cell": {"a": 9.32}, "sites": [["Na", "24d", 0, 0.25, 0.25], ["V", "4a", 0, 0, 0], ["H", "8c", 0.25, 0.25, 0.25], ["H", "24e", 0.2042, 0, 0]], "relaxed_in": "r²SCAN", "starting_structure": "a calculated one, made by putting other elements into a structure from the Materials Project or the Crystallography Open Database and relaxing it with the learned potential PET-OMat"}, "ground_state": {"method": "r²SCAN", "program": "dft", "energy_above_hull_meV_per_atom": 0, "band_gap_eV": 1.99, "magnetic_order": "antiferromagnetic"}, "run_times": {"this_property": ["HSE06 single point (30 atoms, 32 k-points, spin-polarised): 26 s on 16 vCPUs (AMD EPYC)."]}}